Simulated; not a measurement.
{"formula": "C19H15BrN2O", "space_group": "P-1", "property": "orbital make-up of the electronic states", "method": {"name": "r²SCAN+rVV10, with Löwdin's projections of the states", "program": "our DFT code", "known_error": "In our tests on 61 crystals, our DFT code and VASP agreed within 0.05 eV on a centre and 1 point on a share nine times in ten, but another choice of orbitals often changes a share by 10 to 60% of itself, and typically moves a centre by 0.1 eV, or by 0.3 for an early metal's d and 0.7 for a metal's p."}, "notes": ["Our DFT code projects the states on free atoms' orbitals, made orthogonal by Löwdin's method, and our own script averages over energy, so counts and shares are approximate.", "A shell's centre is the mean energy of the middle 80% of its filled states, over all its element's atoms, and its marks are the means around their 10% and 90% points. Its count includes its share of the bonds, so a formally empty shell has one too.", "Energies are from the valence-band top, and states are counted down to −12 eV. A shell may have gaps between its marks, so its centre is a mean and needn't be a level. Weight in a distant band can pull a mark far out, and the centre too.", "The shares of the highest filled and the lowest empty state are means over any states that are degenerate with them. Those within 0.3 eV can differ, since a flatter band nearby can outweigh that state.", "The rest of the states lies in shells that aren't named, such as most elements' outer s, or in no orbital, as between the atoms.", "These states are calculated without spin–orbit coupling, which would split Br 4p."], "caution": "Some of these results are doubtful; see the notes after them.", "values": {"filled_shells": {"C 2p": {"electrons_per_atom": 2.7, "centre_eV": -5.46, "lower_mark_eV": -10.0, "upper_mark_eV": -1.6}, "H 1s": {"electrons_per_atom": 0.6, "centre_eV": -6.66, "lower_mark_eV": -10.4, "upper_mark_eV": -3.9}, "O 2p": {"electrons_per_atom": 4.6, "centre_eV": -5.55, "lower_mark_eV": -9.8, "upper_mark_eV": -1.8}, "N 2p": {"electrons_per_atom": 3.8, "centre_eV": -5.43, "lower_mark_eV": -9.8, "upper_mark_eV": -1.0}, "Br 4p": {"electrons_per_atom": 5.0, "centre_eV": -3.2, "lower_mark_eV": -6.2, "upper_mark_eV": -1.8}}, "shares_within_0.3_eV_of_the_valence_band_top_percent": {"C 2p": 62, "N 2p": 32, "O 2p": 2, "Br 4p": 1, "H 1s": 1, "the rest": 3}, "shares_within_0.3_eV_of_the_conduction_band_bottom_percent": {"C 2p": 74, "N 2p": 20, "O 2p": 3, "the rest": 4}, "shares_of_the_highest_filled_state_percent": {"C 2p": 62, "N 2p": 33, "O 2p": 1, "H 1s": 1, "the rest": 2}, "shares_of_the_lowest_empty_state_percent": {"C 2p": 74, "N 2p": 20, "O 2p": 2, "the rest": 4}}, "structure": {"cell": {"a": 8.498, "b": 8.918, "c": 10.985, "alpha": 68.74, "beta": 86.05, "gamma": 80.13}, "sites": [["C", "2i", 0.0146, 0.1819, 0.397], ["C", "2i", 0.0146, 0.2197, 0.1309], ["C", "2i", 0.016, 0.2429, 0.9919], ["C", "2i", 0.1289, 0.778, 0.7978], ["C", "2i", 0.1358, 0.7082, 0.0813], ["C", "2i", 0.1275, 0.7969, 0.6677], ["C", "2i", 0.1254, 0.3943, 0.7092], ["C", "2i", 0.1677, 0.7967, 0.1566], ["C", "2i", 0.1575, 0.1755, 0.3293], ["C", "2i", 0.1603, 0.1909, 0.1982], ["C", "2i", 0.1795, 0.4318, 0.5814], ["C", "2i", 0.1883, 0.2485, 0.8067], ["C", "2i", 0.2472, 0.5751, 0.0778], ["C", "2i", 0.2948, 0.3206, 0.5492], ["C", "2i", 0.3093, 0.754, 0.2254], ["C", "2i", 0.3064, 0.1359, 0.7747], ["C", "2i", 0.3556, 0.1737, 0.6439], ["C", "2i", 0.3877, 0.5307, 0.1488], ["C", "2i", 0.4197, 0.6202, 0.2223], ["H", "2i", 0.0144, 0.1698, 0.4988], ["H", "2i", 0.0374, 0.4807, 0.7359], ["H", "2i", 0.0809, 0.8991, 0.1609], ["H", "2i", 0.1336, 0.547, 0.5072], ["H", "2i", 0.2404, 0.7658, 0.8448], ["H", "2i", 0.2232, 0.5045, 0.0209], ["H", "2i", 0.2699, 0.1563, 0.3776], ["H", "2i", 0.2713, 0.187, 0.0449], ["H", "2i", 0.3334, 0.8239, 0.2827], ["H", "2i", 0.3374, 0.3506, 0.4492], ["H", "2i", 0.3417, 0.9755, 0.9626], ["H", "2i", 0.4436, 0.0854, 0.6193], ["H", "2i", 0.4761, 0.9347, 0.8507], ["H", "2i", 0.4713, 0.4247, 0.1474], ["H", "2i", 0.5291, 0.5856, 0.2779], ["O", "2i", 0.3014, 0.1785, 0.1379], ["N", "2i", 0.155, 0.2143, 0.9395], ["N", "2i", 0.3681, -0.0087, 0.8683], ["Br", "2i", 0.3252, 0.7887, 0.5765]], "relaxed_in": "r²SCAN+rVV10", "starting_structure": "a measured one from the Crystallography Open Database"}, "ground_state": {"method": "r²SCAN+rVV10", "program": "our DFT code", "energy_above_hull_meV_per_atom": 228, "magnetic_order": "none"}, "notes_on_the_results": {"notes": ["What a shell has below the lowest energy that is counted, as in the 2s bands of N, O and F, is left out, so its count can be short. That limit may run through a band here, so the marks and centres of C 2p and H 1s may depend on it.", "The remaining notes are on the crystal's structure and ground state.", "Its volume ends 6% smaller than in the measured structure from which it began. The calculation leaves out thermal and zero-point expansion.", "In our tests on crystals of molecules, so narrow a gap in r²SCAN+rVV10 was typically 25 to 40% narrower than HSE06's, which may itself be too narrow."]}, "run_times": {"this_property": ["Our DFT code, r²SCAN+rVV10 single point with density of states (76 atoms, 3×3×3 k-mesh, 294-point k-mesh for the density of states): 2.8 min on 16 vCPUs (AMD EPYC)."]}}